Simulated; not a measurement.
{"formula": "Sc2Al", "space_group": "P6_3/mmc", "property": "a structure, formation energy and energy above competing phases from up to four learned potentials", "method": {"name": "a look by learned potentials, starting from the crystal as relaxed in r²SCAN", "program": "UPET 0.3.1; MACE 0.3.16; ASE 3.30", "run_in": "the learned potential PET-OMATPES", "as_run": ["Learned potentials relaxed the crystal again, with its symmetry kept, so the structure and all values here come from their relaxations and not from DFT's. They give no moments and no gap. This is PET-OMATPES's structure."], "in_general": "Up to four learned potentials, and not DFT, relax the crystal, its elements and its likeliest competing phases: PET-MAD 1.6 and PET-OMATPES, which learned r²SCAN, and PET-OMat and MACE-MPA-0, which learned PBE. The first that suits it gives the values. None has dispersion or tells magnetic orders apart. For nine in ten dense, nonmagnetic crystals, volume was within 1% of r²SCAN's, and energy above competing phases within 25 meV per atom. ASE relaxes each structure, and our own scripts compare their energies. A gas is taken as a solid, with a fixed correction to r²SCAN's gas in the potentials that learned that functional."}, "notes": ["potential | learned from | space group | volume (Å³ per atom) | formation energy (eV per atom) | height above the lowest mixture (meV per atom)", "Fixed settings of the potentials' relaxations of a crystal and its competing phases, unless a run says otherwise: BFGS moves the atoms and the cell together, in steps of up to 0.15 Å, until the forces are under 0.003 eV/Å or ten energies in a row lie within 0.04 meV per atom. It stops after 300 steps, or fewer in a cell of over 20 atoms, and has then settled only if its energy moved by under 2 meV per atom in the last fifth of those steps."], "caution": "Some of these results are doubtful; see the notes after them.", "values": {"volume_in_a_learned_potential_at_its_own_relaxed_structure_in_Å³_per_atom": 21.3, "formation_energy_in_a_learned_potential_at_its_own_relaxed_structures_in_eV_per_atom": -0.376, "energy_above_competing_phases_in_a_learned_potential_at_its_own_relaxed_structures_in_meV_per_atom": -19}, "structure": {"cell": {"a": 4.891, "c": 6.167}, "sites": [["Sc", "2a", 0, 0, 0], ["Sc", "2c", "1/3", "2/3", 0.25], ["Al", "2d", "1/3", "2/3", 0.75]], "relaxed_in": "r²SCAN", "starting_structure": "a calculated one from the Materials Project"}, "notes_on_the_results": {"notes": ["Learned potentials relaxed the crystal again, with its symmetry kept, so the structure and all values here come from their relaxations and not from DFT's. They give no moments and no gap. This is PET-OMATPES's structure.", "Relaxed Sc₂Al: space group P6_3/mmc, 6 atoms in the primitive cell, 21.30 Å³ per atom, 3.04 g/cm³", "{\"group\": \"P6_3/mmc\", \"cell\": {\"a\": 4.896, \"c\": 6.156}, \"sites\": [[\"Sc\", \"2a\", 0, 0, 0], [\"Sc\", \"2c\", \"1/3\", \"2/3\", 0.25], [\"Al\", \"2d\", \"1/3\", \"2/3\", 0.75]]}", "Neighbours: Sc1 has 8 Sc (2 at 3.08 and 6 at 3.22 Å) and 6 Al at 3.22 Å. Sc2 has 5 Al (3 at 2.83 and 2 at 3.08 Å) and 6 Sc at 3.22 Å. Al has 11 Sc (3 at 2.83, 2 at 3.08 and 6 at 3.22 Å).", "PET-OMATPES | r²SCAN | P6_3/mmc | 21.30 | −0.376 | −19", "PET-OMat | PBE | P6_3/mmc | 21.32 | −0.353 | −19", "MACE-MPA-0 | PBE | P6_3/mmc | 21.24 | −0.350 | −18", "Each potential's energies are on its own scale. It relaxed the elements too, and the listed phases that were likeliest to compete: 13 compounds of other formulas. In PET-OMATPES the energy above these competing phases is −19 meV per atom, which is the height above the mixture.", "PET-MAD is left out, since it learned from calculations without spin. Given the above, the following numbers count as no result, and can be far off. PET-MAD gave a volume of 21.29 Å³ per atom, a formation energy of −0.381 eV per atom and a height of −20 meV per atom above the lowest mixture.", "In each potential, the lowest mixture is 67% Sc₃Al (from the Materials Project, space group P6_3/mmc) and 33% ScAl (from OQMD, space group Pbam), by atoms.", "Relaxing the crystal took 4 steps in PET-OMATPES (from PET-MAD's result), 4 steps in PET-OMat and 4 steps in MACE-MPA-0."]}, "run_times": {"this_calculation": ["The learned potentials MACE-MPA-0, PET-MAD, PET-OMat and PET-OMATPES, relaxation in each, 19 runs: from 16 s (1 atom) to 39 s (16 atoms) on 4 vCPUs, summing to 8.7 min."]}}